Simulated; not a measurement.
{"formula": "V5Mo6Al", "space_group": "Cmmm", "property": "Bader charges", "method": {"name": "r²SCAN, with Bader's analysis of the density", "program": "our DFT code", "known_error": "In our tests on over 100 crystals, our DFT code's and VASP's mean charges of an element differed by 0.01 e in the median, and by about 0.3 e at most, in perchlorates, where our DFT code's match a calculation with all the electrons."}, "notes": ["Sites are numbered by element in the order of the structure's list, and are given only where an element's atoms differ by 0.05 e or more.", "A Bader charge is not an oxidation state: in a salt it's usually smaller, and in an alloy it also counts how the atoms share the space.", "Our own script averages the atoms' charges, and gives any maximum of the density on a bond between two like atoms of a non-metal or metalloid to those atoms.", "Electrons between the atoms, as in an electride, count as an atom's unless the density has a maximum there.", "The remaining notes are on the crystal's structure and ground state.", "r²SCAN can give a metal moments that are too large, or that the real one lacks, and can choose the wrong order."], "structure": {"cell": {"a": 4.409, "b": 9.279, "c": 8.563}, "sites": [["V", "2a", 0, 0, 0], ["V", "4i", 0, 0.3375, 0], ["V", "4j", 0, 0.3245, 0.5], ["Mo", "4l", 0, 0.5, 0.2537], ["Mo", "8n", 0, 0.1673, 0.2443], ["Al", "2d", 0, 0, 0.5]], "relaxed_in": "r²SCAN", "starting_structure": "a calculated one from the Alexandria database"}, "values": {"mean_charges_e": {"V": 0.53, "Mo": -0.55, "Al": 0.65}, "charges_of_unlike_sites_e": {"V1": 0.48, "V2": 0.58, "V3": 0.51, "Mo1": -0.49, "Mo2": -0.58}, "mean_basin_volumes_Å3": {"V": 11.7, "Mo": 17.6, "Al": 11.0}}, "ground_state": {"method": "r²SCAN", "program": "our DFT code", "energy_above_hull_meV_per_atom": 80, "magnetic_order": "ferrimagnetic"}, "run_times": {"this_property": ["Our DFT code, r²SCAN single point with Bader charges (12 atoms, 540 k-points, spin-polarised): 64 s on 16 vCPUs (Intel Xeon)."]}}